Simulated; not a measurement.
{"material": "amorphous Si₆₈Ge₁₇Al₁₅ oxide", "family": "silicate glasses and oxynitrides", "design": {"base": "Si", "second": "Ge", "second_percent": 17, "third": "Al", "third_percent": 15, "fourth": null, "fourth_percent": 0, "nitrogen": 0}, "nominal_atomic_percent": {"Al": 5.13, "Ge": 5.81, "O": 65.81, "Si": 23.25}, "method": "One cell of this glass, which learned potentials quenched from the melt and DFT then relaxed. One cell's values scatter about the glass's. Springs kept the hot anions from pairing. So fast a quench leaves more disorder than a real glass has, and the composition may really crystallise or unmix. VASP then calculated the cells in r²SCAN+rVV10 at one k-point, without spin. A cell counts as relaxed if no force is over 0.15 eV/Å. A learned potential proposes how the ions follow a strain or a field, and directions in which it slides are pinned. That can leave one cell's modulus a fifth too high. The moduli are Voigt's averages, an upper bound. Neighbours are counted within 1.32 times the cation's usual distance to its three nearest anions, and their means are over the cations. The mean bond length averages each kind of bond's median. The formation energy is from the elements' crystals and molecules, whose runs had their own cutoff and k-meshes, with no correction. The electrons' responses are plain r²SCAN's. The spectrum is of independent electrons on a finer mesh, with the empty bands raised by HSE06's shift. Tauc's line is fitted where α is 30,000 to 100,000 per cm, and no gap is given where it ends well below the cells' lowest transitions. The index is at 633 nm, from ε∞ in a finite field, with that spectrum's dispersion.", "check_against_measurements": {"summary": "Against measurements on dense films and bulk glasses of oxides and oxynitrides, this method's mean error, and its root-mean-square error in a change, were: density 1% low and 5% (45 cases); Young's modulus 18% low and 21% (29 cases); index 1% high and 3% (34 cases); dielectric constant κ 3% low and 37% (76 cases); Tauc gap 13% low and 23% (31 cases, and 1 with no value). Over amorphous materials of all sorts, they were 1% high and 2% for 50 bond lengths, and 1% high and 13% for 53 coordination numbers. No formation energy or thermal conductivity was compared.", "properties": {"density": {"bar": "met", "least_change_taken_as_resolved": "12%"}, "Young's modulus": {"bar": "missed, with an error in a change of 21% (23% among films), against a bar of 11% and 64% for predicting no change", "least_change_taken_as_resolved": "26%"}, "refractive index": {"bar": "missed, with an error in a change of 4.1% among films, against a bar of 3.5% and 19% for predicting no change", "least_change_taken_as_resolved": "7%"}, "dielectric constant κ": {"bar": "missed, with an error in a change of 37% (45% among films), against a bar of 15% and 90% for predicting no change", "least_change_taken_as_resolved": "57%"}, "Tauc gap": {"bar": "missed, with an error in a change of 23%, against a bar of 9% and 39% for predicting no change", "least_change_taken_as_resolved": "26%"}, "mean bond length": {"bar": "missed, with an error in a change of 2.7% among films, against a bar of 2% and 22% for predicting no change", "least_change_taken_as_resolved": "4%"}, "mean coordination number": {"bar": "missed, with an error in a change of 13% (15% among films), against a bar of 10% and 69% for predicting no change", "least_change_taken_as_resolved": "17%"}}}, "atoms_in_the_cell": {"Al": 6, "Ge": 6, "O": 67, "Si": 23}, "density_g_per_cm3": 2.431, "youngs_modulus_gpa": 61.792, "mean_coordination": 4.0, "mean_bond_length_angstrom": 1.664, "formation_energy_ev_per_atom": -2.745, "static_dielectric_constant": 4.173, "refractive_index": 1.487, "tauc_gap_ev": 5.681, "bulk_modulus_gpa": 42.808, "shear_modulus_gpa": 24.532, "electronic_dielectric_constant": 2.185, "hse06_gap_between_levels_at_gamma_ev": 5.637, "failures": [], "structure_from_the_learned_potential": {"cubic_cell_side_angstrom": 11.677, "positions_angstrom": {"Al": [[4.594, 10.47, 3.873], [6.605, 0.104, 2.062], [10.902, 6.582, 10.74], [4.852, 10.109, 9.461], [5.652, 2.521, 8.772], [9.209, 6.89, 5.036]], "Ge": [[5.595, 5.283, 11.265], [6.453, 5.032, 8.333], [0.052, 2.735, 1.921], [4.201, 5.273, 2.25], [10.933, 5.88, 7.562], [4.852, 7.895, 3.674]], "O": [[5.264, 6.786, 10.473], [10.051, 9.24, 1.593], [9.319, 5.374, 4.148], [5.751, 6.298, 7.411], [3.314, 5.921, 8.995], [1.517, 5.043, 4.935], [2.182, 0.699, 7.188], [4.761, 11.027, 2.196], [10.253, 3.609, 2.294], [9.068, 6.898, 10.974], [11.626, 1.144, 2.564], [5.724, 0.978, 0.73], [4.244, 11.25, 8.355], [4.883, 11.603, 5.105], [8.906, 9.822, 10.936], [3.966, 4.249, 5.585], [7.74, 8.141, 1.054], [6.39, 3.539, 7.536], [7.618, 7.148, 5.712], [1.387, 3.559, 2.694], [0.381, 2.622, 0.216], [8.473, 11.038, 8.487], [4.893, 3.987, 3.173], [1.517, 10.045, 11.016], [7.079, 5.535, 0.467], [2.141, 4.131, 7.38], [4.149, 8.592, 9.007], [4.317, 4.71, 0.598], [7.211, 0.594, 6.397], [2.613, 5.844, 2.684], [5.783, 4.19, 9.861], [5.766, 2.382, 5.093], [3.297, 9.04, 3.743], [6.399, 4.963, 5.119], [4.863, 7.067, 5.183], [9.591, 8.204, 3.984], [2.204, 8.747, 1.414], [4.1, 10.759, 11.085], [11.634, 5.756, 2.886], [2.217, 0.57, 9.752], [7.922, 5.696, 8.98], [5.858, 9.257, 3.769], [11.004, 2.709, 9.515], [6.794, 1.277, 8.968], [2.814, 0.534, 0.7], [3.99, 2.167, 8.619], [0.454, 8.535, 3.287], [9.126, 1.845, 7.803], [10.697, 10.644, 3.662], [0.811, 6.07, 8.345], [1.962, 2.527, 5.358], [10.271, 4.272, 7.546], [5.055, 6.817, 2.33], [10.269, 6.827, 8.998], [10.481, 6.838, 6.262], [11.606, 2.075, 7.018], [0.208, 7.785, 11.411], [2.729, 7.567, 10.918], [9.374, 6.029, 1.619], [11.103, 4.926, 11.013], [6.466, 10.094, 9.977], [6.948, 0.595, 3.66], [1.606, 4.05, 9.931], [7.8, 10.752, 1.455], [1.627, 10.847, 3.076], [0.554, 0.406, 5.119], [8.132, 8.44, 8.877]], "Si": [[1.843, 9.247, 2.893], [0.179, 3.572, 10.593], [3.204, 0.773, 8.429], [1.334, 5.059, 3.319], [8.678, 7.045, 9.346], [10.478, 2.696, 7.978], [10.566, 9.107, 3.151], [5.294, 3.851, 4.763], [2.411, 3.998, 5.81], [8.218, 6.651, 0.727], [4.4, 0.09, 0.783], [7.881, 0.78, 7.89], [3.84, 7.255, 9.784], [1.616, 8.507, 11.598], [6.24, 0.834, 5.095], [7.989, 9.943, 9.583], [2.472, 11.333, 11.018], [1.147, 1.416, 6.206], [10.103, 5.163, 2.796], [8.625, 9.547, 0.855], [6.221, 6.414, 5.835], [2.007, 5.021, 8.7], [0.276, 11.643, 3.607]]}}, "structure_relaxed_by_dft": {"cubic_cell_side_angstrom": 11.652, "positions_angstrom": {"Al": [[4.6, 10.436, 3.865], [6.591, 0.121, 2.051], [10.864, 6.558, 10.743], [4.839, 10.093, 9.442], [5.641, 2.523, 8.768], [9.19, 6.873, 5.034]], "Ge": [[5.57, 5.272, 11.233], [6.443, 5.008, 8.295], [0.066, 2.737, 1.918], [4.189, 5.251, 2.24], [10.93, 5.881, 7.548], [4.858, 7.873, 3.64]], "O": [[5.267, 6.788, 10.447], [10.03, 9.206, 1.58], [9.304, 5.353, 4.16], [5.72, 6.277, 7.388], [3.335, 5.893, 8.982], [1.481, 5.042, 4.936], [2.18, 0.721, 7.172], [4.742, 11.007, 2.196], [10.237, 3.6, 2.293], [9.032, 6.873, 10.953], [11.611, 1.15, 2.57], [5.701, 0.992, 0.73], [4.235, 11.25, 8.352], [4.873, 11.54, 5.13], [8.893, 9.794, 10.91], [3.945, 4.269, 5.537], [7.699, 8.132, 1.048], [6.378, 3.508, 7.504], [7.603, 7.131, 5.71], [1.406, 3.571, 2.68], [0.4, 2.6, 0.215], [8.458, 11.017, 8.473], [4.894, 3.951, 3.142], [1.502, 10.025, 11.002], [7.047, 5.514, 0.474], [2.153, 4.103, 7.364], [4.142, 8.583, 8.968], [4.271, 4.702, 0.576], [7.187, 0.599, 6.403], [2.62, 5.858, 2.71], [5.779, 4.177, 9.835], [5.715, 2.363, 5.095], [3.303, 9.01, 3.729], [6.386, 4.948, 5.095], [4.853, 7.059, 5.157], [9.56, 8.173, 3.967], [2.211, 8.718, 1.412], [4.08, 10.745, 11.061], [11.604, 5.757, 2.863], [2.196, 0.585, 9.733], [7.918, 5.676, 8.928], [5.872, 9.236, 3.728], [10.998, 2.693, 9.487], [6.784, 1.28, 8.982], [2.792, 0.551, 0.703], [3.975, 2.189, 8.618], [0.455, 8.505, 3.283], [9.101, 1.855, 7.799], [10.671, 10.614, 3.642], [0.839, 6.059, 8.317], [1.952, 2.525, 5.323], [10.253, 4.276, 7.535], [5.076, 6.784, 2.3], [10.26, 6.802, 8.996], [10.459, 6.845, 6.258], [11.571, 2.08, 6.98], [0.204, 7.754, 11.408], [2.724, 7.554, 10.878], [9.337, 6.02, 1.627], [11.079, 4.903, 10.999], [6.45, 10.066, 9.963], [6.913, 0.587, 3.661], [1.618, 4.035, 9.915], [7.787, 10.743, 1.446], [1.625, 10.815, 3.063], [0.56, 0.381, 5.115], [8.117, 8.418, 8.853]], "Si": [[1.846, 9.216, 2.89], [0.191, 3.555, 10.572], [3.191, 0.796, 8.419], [1.328, 5.069, 3.315], [8.663, 7.022, 9.323], [10.457, 2.699, 7.956], [10.541, 9.073, 3.139], [5.279, 3.835, 4.741], [2.398, 3.996, 5.788], [8.181, 6.636, 0.734], [4.376, 0.1, 0.788], [7.863, 0.787, 7.89], [3.841, 7.246, 9.752], [1.611, 8.483, 11.574], [6.214, 0.822, 5.103], [7.973, 9.917, 9.562], [2.445, 11.32, 10.998], [1.142, 1.418, 6.181], [10.075, 5.154, 2.796], [8.603, 9.526, 0.853], [6.204, 6.399, 5.814], [2.025, 4.999, 8.681], [0.277, 11.611, 3.598]]}}, "run_times": ["melt and quench on the learned potential PET-MAD-S 1.6 (with VASP's single points, to correct its pressure), 6 runs (97 to 102 atoms): 6,346 to 8,531 s each on 4 vCPUs (AMD EPYC).", "r²SCAN+rVV10 relaxation in VASP, 6 runs (97 to 102 atoms): 377 to 26,385 s each on 16 vCPUs (AMD EPYC, Intel Xeon).", "r²SCAN response to a field in VASP, 4 runs (97 to 102 atoms): 741 to 1,053 s each on 16 vCPUs (AMD EPYC, Intel Xeon).", "r²SCAN+rVV10 force constants in VASP, 4 runs (97 to 102 atoms): 602 to 1,465 s each on 16 vCPUs (AMD EPYC, Intel Xeon).", "r²SCAN+rVV10 elastic constants in VASP, 5 runs (97 to 102 atoms): 1,114 to 2,651 s each on 16 vCPUs (AMD EPYC, Intel Xeon).", "HSE06 levels in VASP, 4 runs (97 to 102 atoms): 105 to 185 s each on 16 vCPUs (AMD EPYC, Intel Xeon).", "r²SCAN optical spectrum in VASP, 4 runs (97 to 102 atoms): 299 to 505 s each on 16 vCPUs (AMD EPYC, Intel Xeon).", "r²SCAN response to a field in VASP (again, by damped steps, as the Born charges had missed their sum rule) (99 atoms): 1,381 s on 16 vCPUs (AMD EPYC).", "r²SCAN+rVV10 elastic constants in VASP, with no result as it passed its time limit: 39,604 s on 16 vCPUs (AMD EPYC)."]}